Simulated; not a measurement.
{"formula": "Sr2Co(OH)6", "space_group": "P2_1/c", "property": "band gap and magnetic moments under pressure", "method": {"name": "r²SCAN+U (U = 2.3 eV on Co), from cells of slightly less and more volume with the shape and atoms relaxed, at 0 K", "program": "dft", "known_error": "In our tests of r²SCAN on nine mostly stiff crystals without moments, the gap's dE/d ln V was on average 1.0 eV from the measured one and its dE/dP 7 meV per GPa, though a soft crystal's error per GPa can be many times that, and those tests say nothing of a magnet's slopes."}, "notes": ["The remaining notes are on the crystal's structure and ground state.", "In our tests on oxides, the gap in r²SCAN with a U missed measured ones by 0.5 eV on average, and was about as often too wide as too narrow.", "r²SCAN+U can choose the wrong magnetic order, or give one to a crystal that really has none."], "caution": "Some of these results are doubtful; see the notes after them.", "values": {"gap_slope_with_pressure_meV_per_GPa": -27.9, "gap_slope_with_log_volume_eV": 1.63, "least_direct_gap_slope_with_log_volume_eV": null, "log_moment_slope_with_log_volume": 0.02, "hydrostatic_bulk_modulus_GPa": 58.4}, "structure": {"cell": {"a": 5.726, "b": 6.175, "c": 9.884, "beta": 125.07}, "sites": [["Sr", "4e", 0.2804, 0.0743, 0.7472], ["Co", "2a", 0, 0, 0], ["O", "4e", 0.1438, 0.0295, 0.2494], ["O", "4e", 0.2209, 0.7158, 0.0489], ["O", "4e", 0.3726, 0.2047, 0.0524], ["H", "4e", 0.2993, 0.5722, 0.8128], ["H", "4e", 0.2768, 0.1854, 0.4672], ["H", "4e", 0.3066, 0.7111, -0.0114]], "relaxed_in": "r²SCAN+U (U = 2.3 eV on Co)", "starting_structure": "a measured one from the Crystallography Open Database"}, "ground_state": {"method": "r²SCAN+U", "program": "dft", "energy_above_hull_meV_per_atom": 0, "band_gap_eV": 3.68, "magnetic_order": "antiferromagnetic"}, "notes_on_the_results": {"notes": ["With 2% less and more volume (steps of 0.02 in ln V), and the shape and atoms relaxed, in the same magnetic order, the pressure changes by +1.24 and −1.09 GPa, which is a bulk modulus of 58.4 GPa. Each 1% of volume changes a by 0.40%, b by 0.28% and c by 0.31%, and the angles too.", "The r²SCAN+U gap changes by −32 meV when squeezed and by +33 meV when stretched, so dE/d ln V is 1.63 eV and dE/dP is −27.9 meV per GPa.", "The least direct gap changes by −26 meV when squeezed and by +17 meV when stretched. Those make no single slope. The squeezed side alone gives a dE/d ln V of 1.29 eV and the stretched side 0.84, and neither counts as a result.", "The integral of the spin density's size, which is 0.20 μB per atom, changes by −0.03% when squeezed and by +0.03% when stretched, so d ln m/d ln V is 0.02."]}, "run_times": {"this_property": ["r²SCAN+U relaxation in a fixed cell, 9 runs (30 atoms, 140 k-points, spin-polarised): from 51 s (2 steps) to 1.9 min (5 steps) on 16 vCPUs (AMD EPYC), summing to 12 min.", "r²SCAN+U single point with band energies, 3 runs (30 atoms, 140 k-points, bands at 83 k-points, spin-polarised): 35 to 52 s each on 16 vCPUs (AMD EPYC), summing to 2.2 min.", "Together these used 3.8 vCPU-hours."]}}